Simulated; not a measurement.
{"formula": "AgZnGa5", "space_group": "C2/c", "property": "relaxed structure and formation energy", "method": {"name": "r²SCAN", "program": "dft", "known_error": "On alloys and other crystals with few anions or none in our tests, it missed measured formation enthalpies by 0.05 eV per atom and volumes by 1.5% on average. Its competing phases and elements may have used any of our builds. Put on one zero, their energies agreed within 0.13 meV per atom in nine of ten, but about one magnetic run in fifty ended in another state."}, "notes": ["DFT took every step of the relaxation. No distortion of lower symmetry was looked for, except any that an order of spins or orbitals brings, so the crystal may be unstable against one.", "The hull is built from a list of measured and predicted phases of these elements, in the same method. Most of those were relaxed by a learned potential and then loosely by DFT, which in a few left the potential's cell as it was.", "In our tests the cohesive energies of 22 transition metals missed by 0.4 eV per atom on average, and a compound carries its elements' errors in proportion.", "The states at the Fermi level are averaged over about 0.1 eV.", "A label such as Ga1 counts that element's sites, in the structure's order.", "The formation energy is relative to fcc Ag, hcp Zn and α-Ga.", "Our list of phases has no other structure of this formula, so none was compared."], "caution": "Some of these results are doubtful; see the notes after them.", "structure": {"cell": {"a": 4.923, "b": 15.789, "c": 6.489, "beta": 89.98}, "sites": [["Ag", "4e", 0, 0.0794, 0.25], ["Zn", "4e", 0, 0.3154, 0.25], ["Ga", "4e", 0, 0.6415, 0.25], ["Ga", "8f", 0.0076, 0.2002, 0.9526], ["Ga", "8f", 0.2047, 0.4572, 0.0954]], "relaxed_in": "r²SCAN", "before_relaxation": {"source": "a calculated one from the Alexandria database", "space_group": "C2/c", "cell": {"a": 4.95, "b": 16.574, "c": 6.439, "beta": 92.79}, "sites": [["Ag", "4e", 0, 0.0777, 0.25], ["Zn", "4e", 0, 0.3179, 0.25], ["Ga", "4e", 0, 0.6471, 0.25], ["Ga", "8f", 0.0075, 0.1991, 0.961], ["Ga", "8f", 0.2032, 0.4558, 0.1014]]}}, "values": {"formation_energy_eV_per_atom": 0.119, "energy_above_hull_meV_per_atom": 134, "cohesive_energy_eV_per_atom": 2.53, "band_gap_eV": 0.0, "states_at_fermi_level_per_eV_per_atom": 0.32, "unenhanced_sommerfeld_coefficient_mJ_per_K2_per_mol_of_atoms": 0.76, "density_g_per_cm3": 6.87, "volume_Å3_per_atom": 18.01, "magnetic_order": "none", "dimensions_of_bonding": 3, "is_polar": false, "nearest_neighbours_Å": {"Ag–Ga": 2.62, "Ga–Ga": 2.63, "Zn–Ga": 2.65}, "neighbours": {"Ag": "8 Ga at 2.62 to 2.73 Å", "Zn": "10 Ga (8 at 2.65 to 2.83 and 2 at 3.31 Å)", "Ga1": "2 Ag at 2.65 Å, 10 Ga at 2.82 to 3.29 Å and 2 Zn at 3.31 Å", "Ga2": "7 Ga at 2.63 to 3.29 Å, 3 Zn (1 at 2.65, 1 at 2.77 and 1 at 2.83 Å) and 1 Ag at 2.71 Å", "Ga3": "2 Ag at 2.62 and 2.73 Å, 1 Zn at 2.65 Å and 5 Ga at 2.72 to 3.24 Å"}, "shortest_distances_of_other_pairs_Å": {"Ag–Zn": 3.73}, "lowest_mixture_of_other_formulas": [{"formula": "Ga", "share_of_atoms": 0.708}, {"formula": "Ag6Zn7", "space_group": "R-3m", "share_of_atoms": 0.253, "formation_energy_eV_per_atom": -0.052, "structure_is_from": "Alexandria"}, {"formula": "Ag4ZnGa", "space_group": "Pnma", "share_of_atoms": 0.039, "formation_energy_eV_per_atom": -0.036, "structure_is_from": "Alexandria"}], "energy_above_that_mixture_meV_per_atom": 134, "lower_form_from_a_second_start": {"space_group": "C2/c", "cell": {"a": 5.345, "b": 12.179, "c": 7.873, "beta": 94.02}, "sites": [["Ag", "4e", 0, 0.0697, 0.25], ["Zn", "4e", 0, 0.3025, 0.25], ["Ga", "4e", 0, 0.5425, 0.25], ["Ga", "8f", -0.0442, 0.2488, 0.918], ["Ga", "8f", 0.253, 0.4223, 0.0408]]}}, "notes_on_the_results": {"notes": ["Started from a learned potential's guess instead, DFT relaxes the crystal into another form, with space group C2/c and 18.26 Å³ per atom, which is 31 meV per atom lower, and which the energy above the hull doesn't count.", "Neighbours in that form: Ag has 6 Ga (2 at 2.69 and 4 at 2.72 Å) and 1 Zn at 2.84 Å. Zn has 7 Ga at 2.64 to 2.92 Å and 1 Ag at 2.84 Å. Ga1 has 6 Ga (2 at 2.61, 2 at 2.65 and 2 at 2.88 Å), 2 Ag at 2.69 Å and 1 Zn at 2.92 Å. Ga2 has 5 Ga at 2.61 to 2.88 Å and 2 Zn at 2.69 and 2.76 Å. Ga3 has 4 Ga (2 at 2.61, 1 at 2.65 and 1 at 2.78 Å), 1 Zn at 2.64 Å and 2 Ag at 2.72 Å.", "The other values and the later notes are of the crystal, and not of that form.", "No moments survive from a start with parallel spins."]}, "run_times": {"relaxation_and_ground_state": ["The learned potential PET-MAD, first guess at the structure, which DFT may not use (14 atoms): 12 s on 4 vCPUs (AMD EPYC).", "r²SCAN single point, 4 runs (14 atoms): from 22 s (36 k-points, spin-polarised) to 44 s (45 k-points, spin-polarised) on 4 vCPUs (Intel Xeon), summing to 1.9 min.", "r²SCAN single point, 4 runs (14 atoms): from 8 s (160 k-points, spin-polarised, light settings) to 30 s (375 k-points) on 16 vCPUs, summing to 87 s.", "r²SCAN relaxation, 5 runs (14 atoms): from 10 s (60 k-points, 6 steps) to 43 s (162 k-points, 23 steps) on 16 vCPUs, summing to 2.0 min.", "r²SCAN single point with band energies (14 atoms, 192 k-points, bands at 257 k-points): 38 s on 16 vCPUs (AMD EPYC).", "Together these used 75 vCPU-minutes."]}}